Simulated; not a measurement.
{"formula": "Cs3Au2", "space_group": "Pnma", "property": "orbital make-up of the electronic states", "method": {"name": "r²SCAN, with Löwdin's projections of the states", "program": "our DFT code", "known_error": "In our tests on 61 crystals, our DFT code and VASP agreed within 0.05 eV on a centre and 1 point on a share nine times in ten, but another choice of orbitals often changes a share by 10 to 60% of itself, and typically moves a centre by 0.1 eV, or by 0.3 for an early metal's d and 0.7 for a metal's p."}, "notes": ["Our DFT code projects the states on free atoms' orbitals, made orthogonal by Löwdin's method, and our own script averages over energy, so counts and shares are approximate.", "A shell's centre is the mean energy of the middle 80% of its filled states, over all its element's atoms, and its marks are the means around their 10% and 90% points. Its count includes its share of the bonds, so a formally empty shell has one too.", "Energies are from the Fermi level, and states are counted down to −12 eV, or −17 for Cs 5p. A shell may have gaps between its marks, so its centre is a mean and needn't be a level. Weight in a distant band can pull a mark far out, and the centre too.", "Densities of states are of both spins, and are converged to about 5%, except beside narrow peaks and in dips. Those at the Fermi level are averaged over about 0.1 eV, so beside a steep edge they take in its tail.", "The empty d shell of Cs isn't projected on, though those of Ca, Sr and Ba are. So the other atoms' figures take in part of that weight, and can read up to about a fifth higher than they would beside one of those three.", "These states are calculated without spin–orbit coupling, which would split Au 5d and Cs 5p."], "caution": "Some of these results are doubtful; see the notes after them.", "structure": {"cell": {"a": 14.074, "b": 5.015, "c": 13.757}, "sites": [["Cs", "4c", 0.0431, 0.25, 0.1262], ["Cs", "4c", 0.2312, 0.25, 0.8001], ["Cs", "4c", 0.3828, 0.25, 0.0492], ["Au", "4c", 0.3086, 0.25, 0.5006], ["Au", "4c", 0.4945, 0.25, 0.8117]], "relaxed_in": "r²SCAN", "starting_structure": "a calculated one from the Alexandria database"}, "values": {"filled_shells": {"Cs 5p": {"electrons_per_atom": 6.0, "centre_eV": -10.78, "lower_mark_eV": -11.1, "upper_mark_eV": -10.5}, "Au 5d": {"electrons_per_atom": 9.9, "centre_eV": -4.19, "lower_mark_eV": -4.3, "upper_mark_eV": -4.1}}, "states_at_the_fermi_level_per_eV_per_atom": 0.83, "mean_states_per_eV_per_atom_in_ranges_from_the_fermi_level": {"−1.5 to 0 eV": 0.13, "−0.3 to 0 eV": 0.61, "0 to 0.3 eV": 0.7, "0 to 1.5 eV": 0.86}, "shares_at_the_fermi_level_percent": {"the rest": 100}, "states_at_the_fermi_level_per_eV_per_atom_of_its_element": {"Au 5d": 0.01}}, "ground_state": {"method": "r²SCAN", "program": "our DFT code", "energy_above_hull_meV_per_atom": 28, "magnetic_order": "none"}, "notes_on_the_results": {"notes": ["Within 1.5 eV of the Fermi level the density of states, per eV and atom and averaged over about 0.1 eV, is highest (1.75) at the upper end of that range. Unaveraged, it is under 0.002, as in a gap or a very light band, from about −3.13 to −0.48 eV.", "The rest of the states lies in shells that aren't named, such as most elements' outer s, or in no orbital, as between the atoms. At the Fermi level it is so large that the named shells are a poor description. Most metals' empty p shells aren't projected on, so their neighbours' counts and shares take in part of that weight."]}, "run_times": {"this_property": ["Our DFT code, r²SCAN single point with density of states (20 atoms, 63 k-points, 325-point k-mesh for the density of states): 2.0 min on 16 vCPUs (Intel Xeon)."]}}